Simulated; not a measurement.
{"formula": "InTiPSe5", "space_group": "C2/m", "property": "effective masses", "method": {"name": "r²SCAN+rVV10 without spin–orbit coupling or phonons, as the bare bands' conductivity masses, averaged over each edge's carriers at 300 K", "program": "The DFT code and BoltzTraP2 26.3.1"}, "notes": ["A carrier's mass is the harmonic mean over directions.", "The distance to the next band is the least at one k-point, among the states within 0.1 eV of the edge.", "Coordinates of k are in the reciprocal axes of the conventional cell."], "caution": "Some of these results are doubtful; see the notes after them.", "values": {"electron_mass_mₑ": 1.4, "electron_masses_by_direction_mₑ": {"along b": 0.5, "at 6° from a": 10, "at 6° from the normal to the ab plane": 25}, "electron_density_of_states_mass_mₑ": 3.8, "effective_density_of_conduction_states_at_300_K_per_cm3": 1.9e+20, "conduction_bottom_at": "near k = (0.56, 0, −0.03)", "distance_to_the_next_conduction_band_eV": 0.33, "hole_mass_mₑ": 0.74, "hole_masses_by_direction_mₑ": {"at 3° from c": 0.39, "at 3° from the normal to the bc plane": 0.9, "along b": 2.6}, "hole_density_of_states_mass_mₑ": 1.5, "effective_density_of_valence_states_at_300_K_per_cm3": 4.5e+19, "valence_top_at": "near k = (0, 0.32, 0.5)", "distance_to_the_next_valence_band_eV": 0.19}, "structure": {"cell": {"a": 18.548, "b": 7.235, "c": 6.534, "beta": 100.62}, "sites": [["In", "4i", 0.2023, 0, 0.2139], ["Ti", "4g", 0, 0.228, 0], ["P", "4i", 0.3615, 0, 0.7632], ["Se", "4i", 0.0681, 0, 0.8356], ["Se", "4i", 0.2446, 0, 0.7063], ["Se", "4i", 0.4128, 0, 0.1032], ["Se", "8j", 0.0859, 0.2556, 0.3557]], "relaxed_in": "r²SCAN+rVV10", "starting_structure": "a calculated one from the Open Quantum Materials Database"}, "ground_state": {"method": "r²SCAN+rVV10", "program": "dft", "energy_above_hull_meV_per_atom": 135, "magnetic_order": "none"}, "notes_on_the_results": {"notes": ["The gap of these bands, 0.32 eV, is well under HSE06's with spin–orbit coupling, 0.73, so their edges may be other states than the real ones, or have other shapes.", "The remaining notes are on the crystal's structure and ground state.", "The crystal's strongest bonds, judged by their lengths, formed layers before its relaxation, and now form a three-dimensional network.", "In r²SCAN+rVV10, a gap as narrow as this crystal's is often half the real one, or less."], "on_the_method": {"known_error": "These bands' gap is far from HSE06's, which our tests don't cover, and a light band's mass can then be off by a factor of two or more."}}, "run_times": {"this_property": ["r²SCAN+rVV10 single point with band energies, 7 runs (16 atoms, 60 k-points): from 9 s (bands at 2 k-points) to 61 s (bands at 320 k-points) on 16 vCPUs (AMD EPYC), summing to 3.8 min.", "BoltzTraP2, band interpolation and Boltzmann transport (16 atoms, 5 bands, 770 irreducible k-points): 24 s on 4 vCPUs (AMD EPYC).", "Together these used 63 vCPU-minutes."]}}